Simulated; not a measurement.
{"formula": "Ba2AlNbO6", "space_group": "R-3m", "property": "relaxed structure and formation energy", "method": {"name": "r²SCAN", "program": "dft", "known_error": "On oxides and halides in our tests, it missed measured formation enthalpies by 0.07 eV per atom and volumes by 1% on average. Its competing phases and elements may have used any of our builds. Put on one zero, their energies agreed within 0.13 meV per atom in nine of ten, but about one magnetic run in fifty ended in another state."}, "notes": ["A learned potential took the relaxation's first steps, and DFT finished it. No distortion of lower symmetry was looked for, except any that an order of spins or orbitals brings, so the crystal may be unstable against one.", "The hull is built from a list of measured and predicted phases of these elements, in the same method. Most of those were relaxed by a learned potential and then loosely by DFT, which in a few left the potential's cell as it was.", "In our tests the cohesive energies of 22 transition metals missed by 0.4 eV per atom on average, and a compound carries its elements' errors in proportion.", "A label such as Ba1 counts that element's sites, in the structure's order.", "The formation energy is relative to bcc Ba, fcc Al, bcc Nb and O₂ molecules.", "In a wide-gap oxide of Ti, V, Nb, Ta, Mo or W, the gap in r²SCAN is typically 0 to 15% below the measured edge of absorption, by our tests."], "structure": {"cell": {"a": 5.757, "c": 28.102}, "sites": [["Ba", "6c", 0, 0, 0.1323], ["Ba", "6c", 0, 0, 0.2822], ["Al", "3a", 0, 0, 0], ["Al", "3b", 0, 0, 0.5], ["Nb", "6c", 0, 0, 0.4064], ["O", "18h", 0.1486, 0.8514, 0.4568], ["O", "18h", 0.163, 0.837, 0.0388]], "relaxed_in": "r²SCAN", "before_relaxation": {"source": "a calculated one from the Alexandria database", "space_group": "R-3m", "cell": {"a": 5.831, "c": 28.45}, "sites": [["Ba", "6c", 0, 0, 0.1325], ["Ba", "6c", 0, 0, 0.2819], ["Al", "3a", 0, 0, 0], ["Al", "3b", 0, 0, 0.5], ["Nb", "6c", 0, 0, 0.4063], ["O", "18h", 0.1488, 0.8512, 0.457], ["O", "18h", 0.1625, 0.8375, 0.0386]]}}, "values": {"formation_energy_eV_per_atom": -3.2, "energy_above_hull_meV_per_atom": 37, "cohesive_energy_eV_per_atom": 6.31, "band_gap_eV": 3.19, "gap_is_direct": true, "least_direct_gap_eV": 3.19, "density_g_per_cm3": 6.06, "volume_Å3_per_atom": 13.44, "magnetic_order": "none", "dimensions_of_bonding": 3, "is_polar": false, "nearest_neighbours_Å": {"Al–O": 1.91, "Nb–O": 1.95, "Ba–O": 2.74}, "neighbours": {"Ba1": "12 O (3 at 2.85, 6 at 2.89 and 3 at 3.09 Å) [BaO₁₂ anticuboctahedron]", "Ba2": "12 O (3 at 2.74, 6 at 2.90 and 3 at 3.04 Å) [BaO₁₂ cuboctahedron]", "Al1": "6 O at 1.96 Å [AlO₆ octahedron]", "Al2": "6 O at 1.91 Å [AlO₆ octahedron, angles 84 to 96°]", "Nb": "6 O (3 at 1.95 and 3 at 2.05 Å) [NbO₆ octahedron, angles 77 to 98°]", "O1 and O2": "1 Al at 1.91 to 1.96 Å, 1 Nb at 1.95 to 2.05 Å (Al–O–Nb 83 to 176°) and 4 Ba at 2.74 to 3.09 Å"}, "shortest_distances_of_other_pairs_Å": {"Al–Nb": 2.63, "Ba–Nb": 3.38, "Ba–Al": 3.46, "Ba–Ba": 3.84}, "lowest_mixture_of_other_formulas": [{"formula": "Ba5Nb4O15", "space_group": "P-3m1", "share_of_atoms": 0.533, "formation_energy_eV_per_atom": -3.21, "structure_is_from": "the Materials Project"}, {"formula": "BaAl2O4", "space_group": "P6_3", "share_of_atoms": 0.311, "formation_energy_eV_per_atom": -3.326, "structure_is_from": "the Materials Project"}, {"formula": "Ba4AlNbO8", "space_group": "P2_1/c", "share_of_atoms": 0.156, "formation_energy_eV_per_atom": -3.147, "structure_is_by_analogy": true}], "energy_above_that_mixture_meV_per_atom": 37}, "notes_on_the_results": {"notes": ["Through its 12 O, Ba1 shares faces with 7 Ba, 4 Al and 3 Nb, and corners with 9 Ba and 3 Nb. Through its 12 O, Ba2 shares faces with 7 Ba, 3 Al and 4 Nb, and corners with 9 Ba and 3 Al. Through its 6 O, Al1 shares faces with 8 Ba, and corners with 6 Nb. Through its 6 O, Al2 shares faces with 6 Ba and 2 Nb, and corners with 6 Ba. Through its 6 O, Nb shares faces with 7 Ba and 1 Al, and corners with 3 Ba and 3 Al.", "Another structure of this formula, one built by analogy with a form of Sr₂AlNbO₆, in space group Fm-3m, lies 27 meV per atom below the crystal. That structure has a formation energy of −3.227 eV per atom and 12.7 Å³ per atom, and is listed with 10 atoms in its primitive cell. On its own mesh of k-points, that structure's gap is 3.5 eV in r²SCAN.", "No moments survive from a start with parallel spins.", "The band gap is direct, at Γ."]}, "run_times": {"relaxation_and_ground_state": ["The learned potential PET-MAD, first guess at the structure, which DFT may not use (20 atoms): 19 s on 4 vCPUs (AMD EPYC).", "r²SCAN single point, 2 runs (20 atoms): 16 s (32 k-points, spin-polarised) and 20 s (196 k-points) on 4 vCPUs (AMD EPYC).", "r²SCAN relaxation (20 atoms, 32 k-points, 5 steps): 14 s on 4 vCPUs (AMD EPYC).", "r²SCAN single point with band energies (20 atoms, 32 k-points, bands at 39 k-points): 8 s on 16 vCPUs (AMD EPYC).", "r²SCAN single point with band energies (20 atoms, 32 k-points, bands at 3 k-points): 10 s on 4 vCPUs (AMD EPYC).", "Together these used 7.4 vCPU-minutes."]}}